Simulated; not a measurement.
{"material": "amorphous SiO₂/largely crystalline HfO₂ with an oxide layer of 75% V and 25% Sn", "family": "dipole layers between amorphous silica and largely crystalline hafnia", "design": {"dopant": "Sn", "codopant": "V", "share": 75}, "added_cations_1e14_per_cm2": {"Sn": 1.81, "V": 5.44}, "method": "Learned potentials made this structure. NEP89 quenched the two films, and PET-MAD relaxed them, and then, with every mass set to 25 u, melted the middle of the stack at 5000 K, held it at 3200 K for 4.5 ps, cooled it to 1400 K in 9 ps and then to 100 K, and relaxed it. r²SCAN at 500 eV (PAW, Γ point, dipole correction) then relaxed it for up to 12 steps, towards 0.12 eV/Å. Atoms tagged 0 stayed where the potentials put them, and those tagged 2 moved as one body. The undoped stacks' and crystalline oxides' values were calculated beforehand in the DFT code, with the same PAW files. A threshold shift is the vacuum step of a blank, which is the same stack with a layer of HfO₂, less this stack's.", "check_against_measurements": "This method missed its check: for six elements, differences between mean shifts were 0.32 V off, where 0.25 was allowed and predicting no change gives 0.44. That supports a large change's direction, and not its size. The other quantities are unchecked. No measured shift was compared for Sn. No measured shift was compared for V.", "limits": "There is no silicon channel, gate metal or fixed charge, and the layer was put at the interface by hand. The potentials have no explicit long-range electrostatics. PET-MAD's energies favour large dipoles more than r²SCAN's do, so it probably exaggerates differences between layers. The slab's free faces can set its gap. The melt's height is fixed by an assumed volume for each oxide, which the added thickness mostly repeats.", "note": "This is one small glass. Its step scatters from glass to glass by 0.6 to 1.2 V, depending on the layer, so only the mean of many is a prediction. A state's shares are as the DFT code divides it among the atoms, and another division would give other shares.", "zero_of_the_shifts": "The blank only adds HfO₂ to HfO₂, which should shift nothing, yet its vacuum step lies 0.26 ± 0.05 V from that of the stack with no layer, for an unknown cause. So the zero of these shifts is unsure by about that much, and those from the blank were mostly more negative than the measured ones. This layer's mean shift is negative from the blank and positive from the stack with no layer, so the calculation doesn't show which way it moves a threshold.", "threshold_shift_of_all_cells_V": {"mean": -0.144, "standard_error": 0.078, "cells": 119, "mean_from_the_stack_with_no_layer": 0.134}, "r2SCAN": {"vacuum_step_hafnia_less_silica_eV": -0.924, "slab_gap_eV": 1.671, "highest_filled_state_shares": {"O": 0.94, "Si": 0.0, "Hf": 0.06, "V": 0.0, "Sn": 0.0}, "lowest_empty_state_shares": {"O": 0.28, "Si": 0.01, "Hf": 0.01, "V": 0.7, "Sn": 0.0}, "threshold_shift_V": -0.49, "largest_force_left_eV_per_angstrom": 0.032, "dopants": {"Sn": {"effective_coordination_number": 4.73, "oxygen_bond_angstrom": 2.016, "share_of_its_oxygens_on_Si": 0.11, "share_of_its_oxygens_on_Hf": 0.44}, "V": {"effective_coordination_number": 3.72, "oxygen_bond_angstrom": 1.702, "share_of_its_oxygens_on_Si": 0.24, "share_of_its_oxygens_on_Hf": 0.29}}, "Si_O_Si_bridges": 45, "oxygens_on_one_Si": 6, "O_O_bonds": 0}, "structure_from_the_learned_potentials": {"cell_angstrom": [10.5, 10.5, 30.0], "elements": "O O O O O Si Si O Si Si Si O Si Si O O O Si O Si Si O O Si Si Si O O O O O Si O O O O O O O O Si O O O Si O O O O O O O O Si O O O Si Si O Si Si Si O Si O Si O O O O O Hf O O O Hf O Hf O O O O O O O Hf O O O Hf Hf O O O O Hf O O O O O O Hf Hf O Hf O Hf O O Hf O O Hf Hf O O Hf O Hf O Hf O Hf O Hf O O Hf O Hf O O Hf O O O O O O O Hf Hf O O O O O O O V O O O Sn O V V Sn O O V V O O V O O O O", "tags": "101011000000111100101101001100010011001110100001010111001011010010110110211222221212112212212221212111111112222111222112211211122212121221211211111111111111111111111111111", "positions_angstrom": [[9.694, 7.398, 10.714], [6.463, 9.793, 5.33], [8.499, 5.957, 12.646], [7.145, 3.904, 5.711], [6.289, 4.695, 12.287], [9.258, 0.821, 9.061], [5.062, 9.721, 6.168], [4.737, 3.018, 6.254], [2.286, 0.317, 6.247], [1.471, 7.931, 7.516], [6.609, 5.971, 8.603], [3.157, 4.156, 7.984], [2.013, 5.67, 11.835], [9.523, 5.91, 11.392], [1.16, 8.136, 9.097], [2.832, 4.682, 12.809], [5.326, 6.929, 8.228], [5.747, 4.28, 6.445], [2.348, 7.165, 12.305], [3.699, 2.698, 7.443], [0.109, 8.662, 10.213], [4.98, 2.78, 11.163], [3.79, 0.089, 5.611], [5.751, 3.212, 12.507], [8.681, 3.822, 6.278], [6.807, 9.943, 8.597], [9.718, 9.936, 9.765], [4.579, 8.408, 10.905], [4.597, 8.189, 6.058], [6.177, 4.528, 7.996], [0.676, 4.201, 8.622], [3.963, 1.998, 10.188], [8.748, 3.639, 7.898], [8.982, 10.395, 5.391], [0.097, 2.823, 17.031], [6.605, 6.343, 10.17], [1.889, 9.407, 6.959], [8.011, 6.479, 7.882], [9.71, 2.2, 9.813], [7.611, 0.802, 9.018], [2.17, 4.159, 9.278], [4.516, 2.015, 8.662], [4.809, 3.052, 13.822], [9.978, 0.842, 7.607], [9.97, 1.032, 5.991], [5.452, 10.163, 7.707], [8.366, 7.775, 5.568], [2.522, 2.788, 10.122], [2.732, 6.909, 7.264], [0.996, 9.252, 11.422], [0.962, 0.732, 5.383], [3.194, 9.554, 12.842], [3.869, 0.469, 10.708], [1.846, 8.658, 12.65], [9.45, 2.54, 5.631], [2.49, 1.681, 7.121], [6.482, 7.494, 12.318], [7.912, 9.303, 5.909], [6.093, 7.796, 10.774], [6.783, 8.99, 9.906], [9.066, 6.73, 6.622], [6.901, 6.045, 12.963], [4.341, 6.862, 6.919], [4.889, 5.607, 6.014], [4.332, 9.8, 11.721], [9.337, 5.275, 5.941], [9.707, 3.714, 9.19], [5.767, 10.233, 12.445], [0.046, 7.358, 6.953], [2.427, 5.41, 10.277], [9.124, 4.795, 10.257], [7.828, 9.237, 7.542], [9.618, 9.397, 23.13], [1.416, 5.989, 20.807], [3.768, 1.178, 16.037], [0.231, 0.648, 22.851], [6.95, 7.647, 24.221], [5.798, 2.397, 24.66], [4.359, 2.395, 23.141], [2.99, 9.389, 24.603], [9.441, 9.381, 21.053], [0.546, 5.898, 24.666], [1.642, 2.265, 20.588], [5.799, 5.901, 24.66], [8.608, 10.365, 13.45], [9.442, 2.345, 20.96], [6.95, 4.148, 24.226], [2.989, 5.892, 24.614], [4.14, 2.552, 21.046], [0.232, 4.146, 22.854], [9.616, 2.398, 23.133], [2.648, 7.741, 20.446], [2.953, 0.646, 22.655], [5.479, 4.145, 22.845], [2.99, 2.388, 24.619], [4.117, 9.318, 21.035], [9.617, 5.898, 23.129], [2.326, 3.708, 15.453], [0.547, 2.395, 24.67], [6.787, 9.53, 21.05], [5.366, 5.676, 17.13], [3.977, 4.134, 18.978], [5.906, 2.246, 17.382], [5.295, 2.625, 19.371], [0.148, 5.855, 19.202], [5.686, 8.058, 16.075], [9.394, 9.439, 17.951], [5.48, 7.644, 22.835], [4.361, 5.894, 23.14], [2.956, 7.633, 22.655], [8.237, 2.401, 24.598], [8.191, 7.844, 20.533], [2.662, 9.343, 16.907], [4.032, 5.888, 20.93], [1.698, 7.643, 24.24], [1.697, 4.142, 24.246], [8.206, 4.147, 22.641], [9.431, 7.577, 18.89], [5.112, 5.928, 19.116], [8.206, 0.652, 22.641], [6.947, 0.648, 24.224], [9.097, 5.9, 20.897], [2.811, 0.577, 20.49], [8.238, 9.398, 24.591], [2.663, 4.184, 20.553], [1.904, 1.095, 18.281], [8.252, 0.475, 20.524], [2.954, 4.135, 22.662], [0.548, 9.395, 24.668], [4.363, 9.394, 23.132], [9.369, 4.113, 19.004], [1.699, 0.643, 24.242], [3.309, 6.756, 15.602], [0.234, 7.648, 22.846], [8.153, 3.958, 20.535], [5.799, 9.397, 24.654], [8.238, 5.901, 24.593], [1.693, 9.482, 20.284], [8.208, 7.645, 22.639], [7.646, 9.619, 18.881], [6.42, 4.477, 19.725], [5.477, 0.647, 22.839], [0.243, 2.462, 19.063], [5.534, 9.272, 19.46], [8.689, 10.106, 16.233], [1.669, 7.183, 18.653], [6.517, 7.29, 19.63], [0.586, 5.698, 16.871], [9.718, 0.654, 18.954], [0.134, 8.516, 16.492], [0.883, 8.664, 13.942], [5.464, 0.933, 16.441], [2.277, 2.068, 13.274], [6.263, 6.026, 14.444], [1.359, 4.202, 19.017], [10.083, 9.779, 14.909], [4.141, 7.79, 18.994], [2.282, 0.444, 16.723], [3.019, 3.314, 13.897], [1.788, 7.406, 16.69], [6.44, 0.699, 14.924], [7.03, 2.153, 12.72], [5.12, 6.629, 15.73], [7.038, 0.537, 13.36], [7.029, 2.094, 20.23], [4.521, 0.673, 19.34], [0.634, 4.087, 16.024], [5.587, 10.115, 17.369], [0.435, 5.412, 11.99], [1.0, 0.581, 15.617], [10.209, 4.128, 14.739]]}, "structure_after_r2SCAN": {"cell_angstrom": [10.5, 10.5, 30.0], "elements": "O O O O O Si Si O Si Si Si O Si Si O O O Si O Si Si O O Si Si Si O O O O O Si O O O O O O O O Si O O O Si O O O O O O O O Si O O O Si Si O Si Si Si O Si O Si O O O O O Hf O O O Hf O Hf O O O O O O O Hf O O O Hf Hf O O O O Hf O O O O O O Hf Hf O Hf O Hf O O Hf O O Hf Hf O O Hf O Hf O Hf O Hf O Hf O O Hf O Hf O O Hf O O O O O O O Hf Hf O O O O O O O V O O O Sn O V V Sn O O V V O O V O O O O", "tags": "101011000000111100101101001100010011001110100001010111001011010010110110211222221212112212212221212111111112222111222112211211122212121221211211111111111111111111111111111", "positions_angstrom": [[9.749, 7.412, 10.755], [6.463, 9.793, 5.33], [8.551, 5.938, 12.65], [7.145, 3.904, 5.711], [6.334, 4.706, 12.279], [9.261, 0.822, 9.063], [5.062, 9.721, 6.168], [4.737, 3.018, 6.254], [2.286, 0.317, 6.247], [1.471, 7.931, 7.516], [6.609, 5.971, 8.603], [3.157, 4.156, 7.984], [2.048, 5.691, 11.827], [9.572, 5.909, 11.397], [1.164, 8.14, 9.093], [2.904, 4.742, 12.809], [5.326, 6.929, 8.228], [5.747, 4.28, 6.445], [2.338, 7.201, 12.274], [3.699, 2.698, 7.443], [0.137, 8.683, 10.22], [5.035, 2.813, 11.123], [3.79, 0.089, 5.611], [5.82, 3.209, 12.47], [8.681, 3.822, 6.278], [6.807, 9.943, 8.597], [9.722, 9.938, 9.765], [4.623, 8.424, 10.947], [4.597, 8.189, 6.058], [6.177, 4.528, 7.996], [0.676, 4.201, 8.622], [3.99, 2.011, 10.196], [8.748, 3.639, 7.898], [8.982, 10.395, 5.391], [0.336, 2.938, 17.11], [6.61, 6.352, 10.165], [1.889, 9.407, 6.959], [8.011, 6.479, 7.882], [9.713, 2.204, 9.812], [7.614, 0.804, 9.011], [2.174, 4.157, 9.281], [4.516, 2.015, 8.662], [4.867, 3.031, 13.771], [9.978, 0.842, 7.607], [9.97, 1.032, 5.991], [5.452, 10.163, 7.707], [8.366, 7.775, 5.568], [2.541, 2.791, 10.13], [2.732, 6.909, 7.264], [1.054, 9.31, 11.387], [0.962, 0.732, 5.383], [3.236, 9.575, 12.857], [3.93, 0.491, 10.744], [1.881, 8.707, 12.626], [9.45, 2.54, 5.631], [2.49, 1.681, 7.121], [6.557, 7.498, 12.316], [7.912, 9.303, 5.909], [6.129, 7.805, 10.786], [6.799, 8.996, 9.905], [9.066, 6.73, 6.622], [6.957, 6.046, 12.959], [4.341, 6.862, 6.919], [4.889, 5.607, 6.014], [4.398, 9.824, 11.764], [9.337, 5.275, 5.941], [9.709, 3.716, 9.19], [5.825, 10.253, 12.495], [0.046, 7.358, 6.953], [2.45, 5.414, 10.267], [9.147, 4.815, 10.249], [7.828, 9.237, 7.542], [9.946, 9.569, 23.199], [1.741, 6.138, 20.891], [4.026, 1.213, 16.119], [0.559, 0.819, 22.92], [7.278, 7.819, 24.29], [6.126, 2.569, 24.729], [4.687, 2.567, 23.21], [3.318, 9.56, 24.672], [9.752, 9.562, 21.118], [0.874, 6.069, 24.735], [1.986, 2.411, 20.634], [6.127, 6.072, 24.729], [8.682, 10.408, 13.481], [9.766, 2.519, 21.02], [7.278, 4.32, 24.295], [3.317, 6.064, 24.683], [4.485, 2.738, 21.086], [0.56, 4.317, 22.923], [9.944, 2.569, 23.202], [2.962, 7.892, 20.53], [3.281, 0.817, 22.724], [5.807, 4.317, 22.913], [3.318, 2.56, 24.688], [4.437, 9.492, 21.117], [9.945, 6.069, 23.198], [2.524, 3.77, 15.495], [0.875, 2.566, 24.739], [7.114, 9.705, 21.131], [5.718, 6.381, 17.154], [4.32, 4.316, 18.987], [6.207, 2.229, 17.445], [5.626, 2.786, 19.408], [0.446, 5.999, 19.305], [5.593, 8.442, 15.397], [9.648, 9.602, 18.031], [5.808, 7.815, 22.904], [4.689, 6.065, 23.209], [3.284, 7.805, 22.724], [8.565, 2.573, 24.667], [8.51, 8.012, 20.622], [2.836, 9.419, 16.962], [4.37, 6.049, 20.974], [2.026, 7.814, 24.308], [2.025, 4.314, 24.315], [8.534, 4.319, 22.71], [9.755, 7.75, 18.981], [5.437, 6.117, 19.143], [8.534, 0.823, 22.71], [7.275, 0.82, 24.293], [9.413, 6.06, 20.968], [3.146, 0.723, 20.574], [8.566, 9.57, 24.66], [3.011, 4.35, 20.603], [2.155, 1.202, 18.302], [8.557, 0.648, 20.603], [3.282, 4.307, 22.731], [0.876, 9.567, 24.736], [4.691, 9.565, 23.201], [9.683, 4.27, 19.086], [2.027, 0.815, 24.311], [3.418, 6.818, 15.616], [0.562, 7.82, 22.914], [8.45, 4.124, 20.6], [6.127, 9.569, 24.722], [8.566, 6.073, 24.662], [2.021, 9.638, 20.369], [8.536, 7.817, 22.707], [7.928, 9.781, 18.949], [6.772, 4.64, 19.661], [5.805, 0.819, 22.908], [0.546, 2.614, 19.162], [5.836, 9.416, 19.556], [8.91, 10.286, 16.312], [1.98, 7.302, 18.719], [6.818, 7.454, 19.759], [0.81, 5.806, 16.972], [9.998, 0.819, 19.012], [0.3, 8.594, 16.512], [0.91, 8.733, 13.91], [5.707, 0.917, 16.533], [2.304, 2.142, 13.318], [6.328, 6.039, 14.446], [1.678, 4.35, 19.093], [10.252, 9.885, 14.975], [4.436, 7.964, 19.091], [2.504, 0.533, 16.763], [3.104, 3.371, 13.9], [1.962, 7.513, 16.759], [6.598, 0.79, 14.952], [7.108, 2.168, 12.675], [5.224, 6.917, 15.602], [7.125, 0.57, 13.375], [7.336, 2.28, 20.317], [4.83, 0.83, 19.39], [0.855, 4.202, 16.111], [5.837, 10.06, 17.423], [0.479, 5.383, 11.982], [1.208, 0.659, 15.652], [10.411, 4.266, 14.84]]}, "run_times": ["melt and quench of 2 cells with the learned potential PET-MAD, 64 runs (171 atoms): 2,137 to 6,844 s each on 4 vCPUs (AMD EPYC, Intel Xeon).", "r²SCAN relaxation, 128 runs (171 atoms): 112 to 1,856 s each on 16 vCPUs (AMD EPYC, Intel Xeon).", "HSE06 single point, 4 runs (171 atoms): 634 to 1,281 s each on 16 vCPUs (AMD EPYC, Intel Xeon)."]}